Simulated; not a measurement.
{"formula": "Ca2Rh3PdGe4", "space_group": "P-4m2", "property": "plasma frequency and Fermi velocity", "method": {"name": "r²SCAN", "program": "The DFT code and BoltzTraP2 26.3.1", "known_error": "In our tests on 28 metals, its plasma frequencies missed the measured ones by 13% in the median and were mostly too high, most of all in the magnets Fe and FeSn, at 1.7 and 2.6 times the measured."}, "notes": ["BoltzTraP2 interpolated the bands from 720 irreducible k-points. The sums over the Fermi surface are at 300 K, without spin–orbit coupling. The plasma frequency is Drude's, unscreened. All electrons are taken to have one mean free path λ, which isn't calculated. Correlations that make electrons heavier are left out."], "values": {"plasma_frequency_eV": 4.0, "rms_fermi_velocity_1e5_m_per_s": 4.14, "resistivity_times_mean_free_path_1e-16_ohm_m2": 13.7, "lowest_plasma_frequency_eV": 2.89, "highest_plasma_frequency_eV": 4.46, "resistivity_times_mean_free_path_along_best_axis_1e-16_ohm_m2": 11.1, "resistivity_times_mean_free_path_along_worst_axis_1e-16_ohm_m2": 25.3}, "structure": {"cell": {"a": 4.212, "c": 10.147}, "sites": [["Ca", "2g", 0, 0.5, 0.2552], ["Rh", "1a", 0, 0, 0], ["Rh", "2g", 0, 0.5, 0.6278], ["Pd", "1b", 0.5, 0.5, 0], ["Ge", "1c", 0.5, 0.5, 0.5], ["Ge", "1d", 0, 0, 0.5], ["Ge", "2g", 0, 0.5, 0.8675]], "relaxed_in": "r²SCAN", "starting_structure": "a calculated one from the Alexandria database"}, "ground_state": {"method": "r²SCAN", "program": "dft", "energy_above_hull_meV_per_atom": 85, "magnetic_order": "none"}, "notes_on_the_results": {"notes": ["The plasma frequency is 4.46 eV in the ab plane and 2.89 along c, with a root mean square of 4.00. On their own k-mesh, these sums have 0.65 states per eV and atom at the Fermi level.", "The resistivity times λ is 11.1 × 10⁻¹⁶ Ω m² in the ab plane and 25.3 along c, with a harmonic mean of 13.7."]}, "run_times": {"this_property": ["r²SCAN single point with band energies (10 atoms, 256 k-points, bands at 50 k-points): 28 s on 4 vCPUs (AMD EPYC).", "r²SCAN single point with band energies, 6 runs (10 atoms, 256 k-points): from 10 s (bands at 288 k-points) to 40 s (bands at 320 k-points) on 16 vCPUs (AMD EPYC), summing to 2.3 min.", "BoltzTraP2, band interpolation and Boltzmann transport, 4 runs (10 atoms, 9 bands): from 4 s (50 irreducible k-points) to 9 s (720 irreducible k-points) on 4 vCPUs (AMD EPYC), summing to 24 s.", "Together these used 41 vCPU-minutes."]}}